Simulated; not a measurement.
{"formula": "Cu2PuCl8", "space_group": "P-1", "property": "electric field gradients and quadrupole couplings", "method": {"name": "r²SCAN+U+rVV10 (U = 3 eV on Cu)", "program": "dft", "known_error": "In our tests on 74 crystals, none a known magnet or with a U, 83 quadrupole couplings lay typically 10% from the measured ones, but small ones can be far off, and in four salts with nearly degenerate d orbitals Fe's Mössbauer splittings were mostly 1.6 to 3 times too large."}, "notes": ["The gradients are for atoms at rest. Vzz is the tensor's principal value of largest size. A coupling is the size of eQVzz/h, for the isotope's tabulated quadrupole moment Q (Stone, IAEA, INDC(NDS)-0833, 2021). A site's number counts its element's sites in the structure's order.", "Spin–orbit coupling is left out, which can move the gradients at and beside Pu. In our tests it moved some heavy elements' by next to nothing, and Bi's in Bi₂Se₃ by over half.", "The gradients are those of the magnetic state, whose order, uneven filling of the orbitals or slight distortion can give a site a gradient or an asymmetry that the structure's symmetry forbids. Where it makes a site's atoms differ, the largest is given. An NQR line leaves out the hyperfine field of that order, which would split it.", "The remaining notes are on the crystal's structure and ground state.", "A partly filled 5f shell has several states in r²SCAN, and a calculation can end in one that is up to 0.1 eV per atom above the lowest, with another gap and another ranking of the magnetic orders. An order of the 5f electrons can distort a crystal far more here than it really does: in our tests it strained a cubic one by 3.5%.", "r²SCAN puts the filled 5f levels of plutonium too high and the empty ones too low, so the real gap may be much wider than r²SCAN's, as it was by 1.5 to 2 eV in our tests of three dioxides.", "r²SCAN+U+rVV10 can choose the wrong magnetic order, or give one to a crystal that really has none."], "caution": "The crystal's structure or ground state is in some doubt; see the notes after the results.", "structure": {"cell": {"a": 6.135, "b": 6.227, "c": 7.38, "alpha": 99.91, "beta": 94.74, "gamma": 99.99}, "sites": [["Cu", "2i", 0.2768, 0.4804, 0.3546], ["Pu", "1a", 0, 0, 0], ["Cl", "2i", 0.0757, 0.7417, 0.6956], ["Cl", "2i", 0.1364, 0.7429, 0.2088], ["Cl", "2i", 0.383, 0.2527, 0.0576], ["Cl", "2i", 0.3961, 0.2807, 0.5594]], "relaxed_in": "r²SCAN+U+rVV10 (U = 3 eV on Cu)", "starting_structure": "a calculated one from the Alexandria database"}, "values": {"sites": {"Cu": {"Vzz_1e21_V_per_m2": -14.7, "asymmetry": 0.17, "Vzz_axis": "at 86° to its shortest bond (to Cl)", "isotope": "63Cu", "quadrupole_coupling_size_MHz": 78.3, "highest_NQR_line_MHz": 39.3}, "Pu": {"Vzz_1e21_V_per_m2": null}, "Cl1": {"Vzz_1e21_V_per_m2": -10.9, "asymmetry": 0.47, "isotope": "35Cl", "quadrupole_coupling_size_MHz": 21.6, "highest_NQR_line_MHz": 11.2}, "Cl2": {"Vzz_1e21_V_per_m2": 12.8, "asymmetry": 0.23, "isotope": "35Cl", "quadrupole_coupling_size_MHz": 25.2, "highest_NQR_line_MHz": 12.7}, "Cl3": {"Vzz_1e21_V_per_m2": -6.63, "asymmetry": 0.59, "isotope": "35Cl", "quadrupole_coupling_size_MHz": 13.1, "highest_NQR_line_MHz": 6.92}, "Cl4": {"Vzz_1e21_V_per_m2": -15.5, "asymmetry": 0.21, "isotope": "35Cl", "quadrupole_coupling_size_MHz": 30.6, "highest_NQR_line_MHz": 15.4}}}, "ground_state": {"method": "r²SCAN+U+rVV10", "program": "dft", "energy_above_hull_meV_per_atom": 66, "magnetic_order": "ferrimagnetic"}, "notes_on_the_results": {"notes": ["In 10²¹ V/m², Vzz comes out as −32.8 (asymmetry 0.44) at Pu. That isn't given as a value, since the f shell may be partly filled, and this calculation can't be relied on for which of its orbitals are filled.", "By Löwdin's projections, Cu's d orbitals hold 9.43 electrons, and dxy + dx²−y² − (dxz + dyz)/2 − dz² is −0.51, with z along the axis of Vzz. These counts move charge from anions to cations, so they compare only between sites with like neighbours, and to about 0.03 electron. A positive imbalance makes Vzz more positive, but uneven p orbitals, which aren't counted, often outweigh it.", "The remaining notes are on the crystal's structure and ground state.", "The crystal's relaxation moved far from the starting structure.", "The crystal's relaxation began in space group C2/m with 11 atoms in the primitive cell, and didn't keep that symmetry.", "The ground state's moments on plutonium are the spins alone, without the orbital moments that spin–orbit coupling brings. The real moments on plutonium, and their order, may be quite different, or they may vanish.", "The electrons with a U may settle in several states, and this is the lowest that a search found in this cell."]}, "run_times": {"this_property": ["r²SCAN+U+rVV10 single point with electric field gradients (11 atoms, 144 k-points, spin-polarised): 6.9 min on 16 vCPUs (Intel Xeon).", "r²SCAN+U+rVV10 single point (11 atoms, 144 k-points, spin-polarised): 10 min on 16 vCPUs (Intel Xeon).", "Together these used 4.6 vCPU-hours."]}}